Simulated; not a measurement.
{"material": "amorphous Sc₀.₈La₀.₂O₁.₅ on GaN", "family": "amorphous insulators on GaN and silicon carbide", "design": {"channel": "GaN", "host": "Sc", "guest": "La", "share": 0.2, "nitrogen": 0}, "what": "one periodic stack of amorphous Sc₀.₈La₀.₂O₁.₅ and GaN(0001), with two interfaces", "formula": "Ga120La9Sc35H18N120O75", "method": "Quenched from the melt with the learned potential PET-MAD, and partly relaxed in r²SCAN with the channel's inner planes held. The barriers use this stack's line-up, HSE06 edges for the channel, and dielectric-dependent PBE0 edges for the vibrating glass. The channel is two mirrored halves, whose backs are capped with hydrogen and face each other across a gap.", "check_against_measurements": {"summary": "Barriers for holes were compared with 18 photoemission values from three groups, mostly of simple oxides on GaN. A change of insulator within one group's values was 0.63 eV off, against 1.03 eV for predicting no change, but among the metal oxides alone it was hardly better than predicting no change. Barriers for electrons failed the same check (1.6 eV off, no better than no change), and oxynitrides, the interface's own dipole and the other properties are unchecked.", "properties": {"barrier for holes": {"bar": "missed, with an error in a change of 0.63 eV, where 0.5 was allowed and predicting no change gives 1.03", "least_change_taken_as_resolved": "0.65 eV"}}, "failed": {"barrier for electrons": "an error in a change of 1.63 eV, against a bar of 0.50 and 1.60 for predicting no change"}}, "known_limit": "Against 12 measured cases on GaN and SiC, ten of this method's conduction edges were within about 0.8 eV, as often high as low. MgO's was about 3 eV too low, and that of an oxide of Al and Ti 1.5 eV too high. So a change in the barrier for electrons between insulators was no better than predicting none.", "caveats": ["By our own rule, a cell is partly crystallised if its cations' strongest Bragg peak is over half a perfect crystal's. Glassy ones have 0.15 to 0.4 of it, and some lie between.", "The hybrid's gaps of these glasses can miss those of real films by about 2 eV either way. Silica's is 9.9 eV against a measured 8.9 (Afanas'ev and Stesmans, 2000), and MgO's barriers on GaN are 2.3 eV for holes and 0.1 for electrons, against a measured 1.2 and 2.8 (Supardan and colleagues, 2019)."], "quench_ps": 13.8, "partly_crystallised": false, "strongest_bragg_peak_of_the_cations": 0.393, "barriers_ev": {"electrons": 1.383, "holes": 1.29}, "r2scan_gap_at_one_k_point_ev": 2.236, "largest_force_left_ev_angstrom": 0.088, "structure_from_learned_potential": {"lattice_angstrom": [[9.567, 5.524, 0.0], [-9.567, 5.524, 0.0], [0.0, 0.0, 46.6]], "sites_fractional": [["Ga", 0.0058, 0.5095, 0.6011], ["Ga", 0.1683, 0.8416, 0.6045], ["Ga", 0.9957, 0.0011, 0.6038], ["Ga", 0.1689, 0.3381, 0.5931], ["Ga", 0.3337, 0.6771, 0.6035], ["Ga", 0.3384, 0.1749, 0.6035], ["Ga", 0.4983, 0.5066, 0.6051], ["Ga", 0.6658, 0.8396, 0.603], ["Ga", 0.5029, 0.0081, 0.6019], ["Ga", 0.6698, 0.3429, 0.6027], ["Ga", 0.83, 0.6752, 0.6002], ["Ga", 0.8369, 0.1743, 0.604], ["N", 0.17, 0.677, 0.5884], ["N", 0.3351, 0.0073, 0.5888], ["N", 0.1669, 0.1682, 0.5893], ["N", 0.3332, 0.5089, 0.5882], ["N", 0.5007, 0.8403, 0.5885], ["N", 0.5017, 0.3428, 0.5891], ["N", 0.6602, 0.6711, 0.5881], ["N", 0.8334, 0.0059, 0.5888], ["N", 0.6707, 0.1753, 0.5889], ["N", 0.8363, 0.5076, 0.5885], ["N", 0.0026, 0.8397, 0.5885], ["N", 0.001, 0.3385, 0.5878], ["Ga", 0.1678, 0.6689, 0.5467], ["Ga", 0.3333, 0.0002, 0.547], ["Ga", 0.1666, 0.1638, 0.546], ["Ga", 0.3365, 0.5041, 0.5458], ["Ga", 0.5005, 0.8344, 0.5467], ["Ga", 0.5004, 0.3349, 0.5471], ["Ga", 0.6654, 0.6674, 0.5466], ["Ga", 0.8331, 0.0004, 0.5471], ["Ga", 0.6671, 0.1677, 0.5469], ["Ga", 0.8332, 0.5007, 0.5465], ["Ga", 0.0012, 0.8341, 0.5468], ["Ga", 0.9975, 0.3333, 0.5454], ["N", 0.0, 0.5, 0.5326], ["N", 0.1667, 0.8333, 0.5326], ["N", 0.0, 0.0, 0.5326], ["N", 0.1667, 0.3333, 0.5326], ["N", 0.3333, 0.6667, 0.5326], ["N", 0.3333, 0.1667, 0.5326], ["N", 0.5, 0.5, 0.5326], ["N", 0.6667, 0.8333, 0.5326], ["N", 0.5, 0.0, 0.5326], ["N", 0.6667, 0.3333, 0.5326], ["N", 0.8333, 0.6667, 0.5326], ["N", 0.8333, 0.1667, 0.5326], ["Ga", 0.0, 0.5, 0.4906], ["Ga", 0.1667, 0.8333, 0.4906], ["Ga", 0.0, 0.0, 0.4906], ["Ga", 0.1667, 0.3333, 0.4906], ["Ga", 0.3333, 0.6667, 0.4906], ["Ga", 0.3333, 0.1667, 0.4906], ["Ga", 0.5, 0.5, 0.4906], ["Ga", 0.6667, 0.8333, 0.4906], ["Ga", 0.5, 0.0, 0.4906], ["Ga", 0.6667, 0.3333, 0.4906], ["Ga", 0.8333, 0.6667, 0.4906], ["Ga", 0.8333, 0.1667, 0.4906], ["N", 0.1667, 0.6667, 0.4769], ["N", 0.3333, 1.0, 0.4769], ["N", 0.1667, 0.1667, 0.4769], ["N", 0.3333, 0.5, 0.4769], ["N", 0.5, 0.8333, 0.4769], ["N", 0.5, 0.3333, 0.4769], ["N", 0.6667, 0.6667, 0.4769], ["N", 0.8333, 1.0, 0.4769], ["N", 0.6667, 0.1667, 0.4769], ["N", 0.8333, 0.5, 0.4769], ["N", 0.0, 0.8333, 0.4769], ["N", 1.0, 0.3333, 0.4769], ["Ga", 0.1667, 0.6667, 0.4349], ["Ga", 0.3333, 1.0, 0.4349], ["Ga", 0.1667, 0.1667, 0.4349], ["Ga", 0.3333, 0.5, 0.4349], ["Ga", 0.5, 0.8333, 0.4349], ["Ga", 0.5, 0.3333, 0.4349], ["Ga", 0.6667, 0.6667, 0.4349], ["Ga", 0.8333, 1.0, 0.4349], ["Ga", 0.6667, 0.1667, 0.4349], ["Ga", 0.8333, 0.5, 0.4349], ["Ga", 0.0, 0.8333, 0.4349], ["Ga", 1.0, 0.3333, 0.4349], ["N", 0.0, 0.5, 0.4212], ["N", 0.1667, 0.8333, 0.4212], ["N", 0.0, 0.0, 0.4212], ["N", 0.1667, 0.3333, 0.4212], ["N", 0.3333, 0.6667, 0.4212], ["N", 0.3333, 0.1667, 0.4212], ["N", 0.5, 0.5, 0.4212], ["N", 0.6667, 0.8333, 0.4212], ["N", 0.5, 0.0, 0.4212], ["N", 0.6667, 0.3333, 0.4212], ["N", 0.8333, 0.6667, 0.4212], ["N", 0.8333, 0.1667, 0.4212], ["Ga", 0.0, 0.5, 0.3792], ["Ga", 0.1667, 0.8333, 0.3792], ["Ga", 0.0, 0.0, 0.3792], ["Ga", 0.1667, 0.3333, 0.3792], ["Ga", 0.3333, 0.6667, 0.3792], ["Ga", 0.3333, 0.1667, 0.3792], ["Ga", 0.5, 0.5, 0.3792], ["Ga", 0.6667, 0.8333, 0.3792], ["Ga", 0.5, 0.0, 0.3792], ["Ga", 0.6667, 0.3333, 0.3792], ["Ga", 0.8333, 0.6667, 0.3792], ["Ga", 0.8333, 0.1667, 0.3792], ["N", 0.1667, 0.6667, 0.3654], ["N", 0.3333, 1.0, 0.3654], ["N", 0.1667, 0.1667, 0.3654], ["N", 0.3333, 0.5, 0.3654], ["N", 0.5, 0.8333, 0.3654], ["N", 0.5, 0.3333, 0.3654], ["N", 0.6667, 0.6667, 0.3654], ["N", 0.8333, 1.0, 0.3654], ["N", 0.6667, 0.1667, 0.3654], ["N", 0.8333, 0.5, 0.3654], ["N", 0.0, 0.8333, 0.3654], ["N", 1.0, 0.3333, 0.3654], ["H", 0.3333, 1.0, 0.3435], ["H", 0.1667, 0.1667, 0.3435], ["H", 0.3333, 0.5, 0.3435], ["H", 0.5, 0.8333, 0.3435], ["H", 0.6667, 0.6667, 0.3435], ["H", 0.6667, 0.1667, 0.3435], ["H", 0.8333, 0.5, 0.3435], ["H", 0.0, 0.8333, 0.3435], ["H", 1.0, 0.3333, 0.3435], ["Ga", 0.0054, 0.4991, 0.9966], ["Ga", 0.1682, 0.8323, 0.001], ["Ga", 0.0007, 0.9986, 0.0007], ["Ga", 0.1703, 0.331, 0.9988], ["Ga", 0.3362, 0.6674, 0.0087], ["Ga", 0.3329, 0.1578, 1.0], ["Ga", 0.5031, 0.4973, 0.999], ["Ga", 0.6655, 0.8261, 0.9992], ["Ga", 0.5043, 0.9983, 0.002], ["Ga", 0.6675, 0.3312, 0.9996], ["Ga", 0.8336, 0.6644, 0.9988], ["Ga", 0.8343, 0.1636, 0.9967], ["N", 0.1664, 0.6634, 0.0141], ["N", 0.3357, 0.9955, 0.0152], ["N", 0.1698, 0.1656, 0.0137], ["N", 0.3354, 0.4982, 0.0133], ["N", 0.5041, 0.8311, 0.0157], ["N", 0.4989, 0.3292, 0.0133], ["N", 0.667, 0.662, 0.014], ["N", 0.8307, 0.997, 0.0126], ["N", 0.6723, 0.1667, 0.0134], ["N", 0.8385, 0.4991, 0.0123], ["N", 0.0001, 0.8311, 0.0138], ["N", 0.0017, 0.3305, 0.0119], ["Ga", 0.164, 0.6657, 0.0565], ["Ga", 0.3337, 0.9998, 0.0563], ["Ga", 0.1673, 0.1665, 0.0555], ["Ga", 0.3337, 0.4972, 0.0563], ["Ga", 0.5026, 0.8349, 0.0573], ["Ga", 0.5, 0.3325, 0.0553], ["Ga", 0.667, 0.6661, 0.0555], ["Ga", 0.8329, 0.0004, 0.055], ["Ga", 0.6688, 0.1676, 0.0553], ["Ga", 0.8343, 0.5002, 0.0546], ["Ga", 0.9993, 0.8329, 0.0556], ["Ga", 0.9996, 0.3328, 0.0544], ["N", 0.0, 0.5, 0.0695], ["N", 0.1667, 0.8333, 0.0695], ["N", 0.0, 0.0, 0.0695], ["N", 0.1667, 0.3333, 0.0695], ["N", 0.3333, 0.6667, 0.0695], ["N", 0.3333, 0.1667, 0.0695], ["N", 0.5, 0.5, 0.0695], ["N", 0.6667, 0.8333, 0.0695], ["N", 0.5, 0.0, 0.0695], ["N", 0.6667, 0.3333, 0.0695], ["N", 0.8333, 0.6667, 0.0695], ["N", 0.8333, 0.1667, 0.0695], ["Ga", 0.0, 0.5, 0.1115], ["Ga", 0.1667, 0.8333, 0.1115], ["Ga", 0.0, 0.0, 0.1115], ["Ga", 0.1667, 0.3333, 0.1115], ["Ga", 0.3333, 0.6667, 0.1115], ["Ga", 0.3333, 0.1667, 0.1115], ["Ga", 0.5, 0.5, 0.1115], ["Ga", 0.6667, 0.8333, 0.1115], ["Ga", 0.5, 0.0, 0.1115], ["Ga", 0.6667, 0.3333, 0.1115], ["Ga", 0.8333, 0.6667, 0.1115], ["Ga", 0.8333, 0.1667, 0.1115], ["N", 0.1667, 0.6667, 0.1252], ["N", 0.3333, 1.0, 0.1252], ["N", 0.1667, 0.1667, 0.1252], ["N", 0.3333, 0.5, 0.1252], ["N", 0.5, 0.8333, 0.1252], ["N", 0.5, 0.3333, 0.1252], ["N", 0.6667, 0.6667, 0.1252], ["N", 0.8333, 1.0, 0.1252], ["N", 0.6667, 0.1667, 0.1252], ["N", 0.8333, 0.5, 0.1252], ["N", 0.0, 0.8333, 0.1252], ["N", 1.0, 0.3333, 0.1252], ["Ga", 0.1667, 0.6667, 0.1672], ["Ga", 0.3333, 1.0, 0.1672], ["Ga", 0.1667, 0.1667, 0.1672], ["Ga", 0.3333, 0.5, 0.1672], ["Ga", 0.5, 0.8333, 0.1672], ["Ga", 0.5, 0.3333, 0.1672], ["Ga", 0.6667, 0.6667, 0.1672], ["Ga", 0.8333, 1.0, 0.1672], ["Ga", 0.6667, 0.1667, 0.1672], ["Ga", 0.8333, 0.5, 0.1672], ["Ga", 0.0, 0.8333, 0.1672], ["Ga", 1.0, 0.3333, 0.1672], ["N", 0.0, 0.5, 0.1809], ["N", 0.1667, 0.8333, 0.1809], ["N", 0.0, 0.0, 0.1809], ["N", 0.1667, 0.3333, 0.1809], ["N", 0.3333, 0.6667, 0.1809], ["N", 0.3333, 0.1667, 0.1809], ["N", 0.5, 0.5, 0.1809], ["N", 0.6667, 0.8333, 0.1809], ["N", 0.5, 0.0, 0.1809], ["N", 0.6667, 0.3333, 0.1809], ["N", 0.8333, 0.6667, 0.1809], ["N", 0.8333, 0.1667, 0.1809], ["Ga", 0.0, 0.5, 0.2229], ["Ga", 0.1667, 0.8333, 0.2229], ["Ga", 0.0, 0.0, 0.2229], ["Ga", 0.1667, 0.3333, 0.2229], ["Ga", 0.3333, 0.6667, 0.2229], ["Ga", 0.3333, 0.1667, 0.2229], ["Ga", 0.5, 0.5, 0.2229], ["Ga", 0.6667, 0.8333, 0.2229], ["Ga", 0.5, 0.0, 0.2229], ["Ga", 0.6667, 0.3333, 0.2229], ["Ga", 0.8333, 0.6667, 0.2229], ["Ga", 0.8333, 0.1667, 0.2229], ["N", 0.1667, 0.6667, 0.2367], ["N", 0.3333, 1.0, 0.2367], ["N", 0.1667, 0.1667, 0.2367], ["N", 0.3333, 0.5, 0.2367], ["N", 0.5, 0.8333, 0.2367], ["N", 0.5, 0.3333, 0.2367], ["N", 0.6667, 0.6667, 0.2367], ["N", 0.8333, 1.0, 0.2367], ["N", 0.6667, 0.1667, 0.2367], ["N", 0.8333, 0.5, 0.2367], ["N", 0.0, 0.8333, 0.2367], ["N", 1.0, 0.3333, 0.2367], ["H", 0.3333, 1.0, 0.2586], ["H", 0.1667, 0.1667, 0.2586], ["H", 0.3333, 0.5, 0.2586], ["H", 0.5, 0.8333, 0.2586], ["H", 0.6667, 0.6667, 0.2586], ["H", 0.6667, 0.1667, 0.2586], ["H", 0.8333, 0.5, 0.2586], ["H", 0.0, 0.8333, 0.2586], ["H", 1.0, 0.3333, 0.2586], ["O", 0.9005, 0.72, 0.7918], ["O", 0.5144, 0.0237, 0.6423], ["Sc", 0.3218, 0.8242, 0.8798], ["Sc", 0.7364, 0.1386, 0.7814], ["O", 0.6587, 0.1541, 0.8341], ["Sc", 0.5477, 0.1343, 0.8715], ["O", 0.1718, 0.8302, 0.962], ["O", 0.3769, 0.0528, 0.6907], ["La", 0.4745, 0.3023, 0.9319], ["O", 0.5634, 0.9485, 0.8011], ["O", 0.4909, 0.6351, 0.9067], ["O", 0.6631, 0.3256, 0.9602], ["Sc", 0.6498, 0.4459, 0.8712], ["O", 0.2587, 0.6172, 0.8733], ["La", 0.8685, 0.5463, 0.6649], ["O", 0.5184, 0.4585, 0.7933], ["La", 0.837, 0.3653, 0.9298], ["O", 0.1271, 0.2242, 0.7671], ["Sc", 0.6549, 0.6507, 0.9351], ["O", 0.2435, 0.9207, 0.7849], ["Sc", 0.5566, 0.3198, 0.7694], ["O", 0.3864, 0.2779, 0.7495], ["O", 0.0509, 0.3329, 0.909], ["O", 0.6736, 0.3557, 0.6425], ["O", 0.8067, 0.6807, 0.6388], ["O", 0.0305, 0.5052, 0.9572], ["O", 0.6804, 0.5016, 0.9114], ["Sc", 0.7999, 0.3112, 0.7242], ["O", 0.8409, 0.1752, 0.7443], ["O", 0.4994, 0.4897, 0.9595], ["O", 0.742, 0.3245, 0.8789], ["O", 0.3501, 0.1831, 0.6429], ["Sc", 0.9283, 0.5349, 0.782], ["O", 0.4903, 0.8384, 0.7448], ["Sc", 0.2724, 0.6589, 0.731], ["Sc", 0.3853, 0.3329, 0.8307], ["Sc", 0.0408, 0.228, 0.8738], ["O", 0.458, 0.5158, 0.6426], ["O", 0.6591, 0.748, 0.7895], ["O", 0.1013, 0.2148, 0.6959], ["La", 0.1011, 0.3942, 0.6709], ["O", 0.1864, 0.3352, 0.9592], ["Sc", 0.8322, 0.348, 0.8381], ["O", 0.6511, 0.178, 0.6971], ["O", 0.8411, 0.9106, 0.7453], ["O", 0.066, 0.0085, 0.8003], ["Sc", 0.1967, 0.5465, 0.8306], ["Sc", 0.2249, 0.0952, 0.7677], ["O", 0.6337, 0.795, 0.9607], ["Sc", 0.875, 0.9019, 0.8729], ["Sc", 0.7002, 0.0376, 0.6656], ["Sc", 0.6627, 0.8513, 0.7198], ["O", 0.2991, 0.57, 0.6967], ["O", 0.5573, 0.1331, 0.7633], ["La", 0.0116, 0.8491, 0.9325], ["La", 0.2586, 0.5485, 0.9263], ["O", 0.0787, 0.6306, 0.8179], ["O", 0.3586, 0.7925, 0.9208], ["Sc", 0.0828, 0.8259, 0.8148], ["Sc", 0.3335, 0.853, 0.6667], ["O", 0.0347, 0.8771, 0.8553], ["Sc", 0.4846, 0.7518, 0.7851], ["Sc", 0.6755, 0.6103, 0.8153], ["O", 0.3426, 0.9786, 0.8483], ["Sc", 0.3239, 0.4049, 0.7697], ["Sc", 0.3505, 0.9585, 0.9408], ["Sc", 0.8598, 0.8931, 0.7854], ["O", 0.0225, 0.3453, 0.842], ["O", 0.6441, 0.7072, 0.6939], ["O", 0.3313, 0.5808, 0.7642], ["Sc", 0.2087, 0.0457, 0.8704], ["O", 0.3381, 0.1254, 0.961], ["O", 0.706, 0.7963, 0.8471], ["O", 0.2547, 0.8127, 0.712], ["O", 0.5086, 0.9712, 0.9639], ["Sc", 0.8195, 0.8287, 0.6657], ["O", 0.5253, 0.8901, 0.6909], ["La", 0.1661, 0.0488, 0.6756], ["O", 0.403, 0.1947, 0.8041], ["O", 0.2336, 0.9355, 0.9027], ["O", 0.4016, 0.6823, 0.8253], ["O", 0.3423, 0.7029, 0.6429], ["O", 0.1864, 0.8592, 0.644], ["O", 0.1214, 0.0148, 0.732], ["O", 0.5333, 0.8996, 0.8716], ["O", 0.951, 0.4334, 0.6985], ["O", 0.8163, 0.9955, 0.6941], ["O", 0.5301, 0.5184, 0.85], ["O", 0.6628, 0.8512, 0.6431], ["Sc", 0.5179, 0.1885, 0.6622], ["O", 0.0213, 0.5114, 0.6401], ["Sc", 0.0664, 0.1982, 0.809], ["Sc", 0.4767, 0.6628, 0.6675], ["O", 0.8542, 0.1889, 0.6431], ["O", 0.5323, 0.1016, 0.9133], ["O", 0.0754, 0.6057, 0.753], ["O", 0.8277, 0.678, 0.9596], ["O", 0.8474, 0.1656, 0.9554], ["Sc", 0.4959, 0.6795, 0.8641], ["La", 0.6217, 0.9333, 0.9258], ["La", 0.0364, 0.7783, 0.7319], ["O", 0.7968, 0.823, 0.91], ["O", 0.9859, 0.9886, 0.643], ["O", 0.0677, 0.0793, 0.9002], ["O", 0.8481, 0.0621, 0.8049], ["O", 0.9521, 0.7823, 0.6892], ["O", 0.1814, 0.1976, 0.8483], ["Sc", 0.4274, 0.0256, 0.8053], ["O", 0.2542, 0.3922, 0.8112], ["O", 0.4557, 0.2582, 0.8717], ["Sc", 0.4756, 0.9984, 0.7206], ["O", 0.7586, 0.4916, 0.8332], ["Sc", 0.6849, 0.9765, 0.8375], ["Sc", 0.9797, 0.109, 0.7279], ["Sc", 0.0303, 0.1789, 0.9389], ["O", 0.757, 0.4346, 0.7516], ["O", 0.8531, 0.337, 0.7954], ["O", 0.8463, 0.068, 0.8682], ["O", 0.0076, 0.0134, 0.9614]]}, "structure_after_r2scan": {"lattice_angstrom": [[9.567, 5.524, 0.0], [-9.567, 5.524, 0.0], [0.0, 0.0, 46.6]], "sites_fractional": [["Ga", 0.0038, 0.5069, 0.6014], ["Ga", 0.1663, 0.8386, 0.6042], ["Ga", 0.9934, 0.9976, 0.6039], ["Ga", 0.1682, 0.3366, 0.5934], ["Ga", 0.3326, 0.6748, 0.603], ["Ga", 0.3362, 0.1718, 0.6038], ["Ga", 0.4964, 0.5042, 0.6047], ["Ga", 0.6637, 0.8367, 0.6029], ["Ga", 0.5006, 0.0049, 0.602], ["Ga", 0.6671, 0.3392, 0.603], ["Ga", 0.828, 0.6718, 0.6003], ["Ga", 0.834, 0.1703, 0.6041], ["N", 0.1678, 0.674, 0.5883], ["N", 0.3334, 0.0047, 0.5888], ["N", 0.1651, 0.1661, 0.5894], ["N", 0.332, 0.5072, 0.5878], ["N", 0.4997, 0.8386, 0.5883], ["N", 0.4996, 0.3397, 0.5892], ["N", 0.6592, 0.6692, 0.588], ["N", 0.832, 0.0033, 0.5888], ["N", 0.6688, 0.1724, 0.589], ["N", 0.834, 0.5044, 0.5886], ["N", 0.0004, 0.8367, 0.5885], ["N", 0.9992, 0.3358, 0.5881], ["Ga", 0.1675, 0.6686, 0.5468], ["Ga", 0.3333, 0.0, 0.5471], ["Ga", 0.1665, 0.1636, 0.5462], ["Ga", 0.3362, 0.5038, 0.5458], ["Ga", 0.5005, 0.8344, 0.5467], ["Ga", 0.5002, 0.3345, 0.5473], ["Ga", 0.6651, 0.6671, 0.5466], ["Ga", 0.8329, 0.0001, 0.5472], ["Ga", 0.6668, 0.1673, 0.5471], ["Ga", 0.8328, 0.5003, 0.5467], ["Ga", 0.0008, 0.8337, 0.5469], ["Ga", 0.9973, 0.3331, 0.5457], ["N", 0.0, 0.5, 0.5326], ["N", 0.1667, 0.8333, 0.5326], ["N", 0.0, 0.0, 0.5326], ["N", 0.1667, 0.3333, 0.5326], ["N", 0.3333, 0.6667, 0.5326], ["N", 0.3333, 0.1667, 0.5326], ["N", 0.5, 0.5, 0.5326], ["N", 0.6667, 0.8333, 0.5326], ["N", 0.5, 0.0, 0.5326], ["N", 0.6667, 0.3333, 0.5326], ["N", 0.8333, 0.6667, 0.5326], ["N", 0.8333, 0.1667, 0.5326], ["Ga", 0.0, 0.5, 0.4906], ["Ga", 0.1667, 0.8333, 0.4906], ["Ga", 0.0, 0.0, 0.4906], ["Ga", 0.1667, 0.3333, 0.4906], ["Ga", 0.3333, 0.6667, 0.4906], ["Ga", 0.3333, 0.1667, 0.4906], ["Ga", 0.5, 0.5, 0.4906], ["Ga", 0.6667, 0.8333, 0.4906], ["Ga", 0.5, 0.0, 0.4906], ["Ga", 0.6667, 0.3333, 0.4906], ["Ga", 0.8333, 0.6667, 0.4906], ["Ga", 0.8333, 0.1667, 0.4906], ["N", 0.1667, 0.6667, 0.4769], ["N", 0.3333, 1.0, 0.4769], ["N", 0.1667, 0.1667, 0.4769], ["N", 0.3333, 0.5, 0.4769], ["N", 0.5, 0.8333, 0.4769], ["N", 0.5, 0.3333, 0.4769], ["N", 0.6667, 0.6667, 0.4769], ["N", 0.8333, 1.0, 0.4769], ["N", 0.6667, 0.1667, 0.4769], ["N", 0.8333, 0.5, 0.4769], ["N", 0.0, 0.8333, 0.4769], ["N", 1.0, 0.3333, 0.4769], ["Ga", 0.1667, 0.6667, 0.4349], ["Ga", 0.3333, 1.0, 0.4349], ["Ga", 0.1667, 0.1667, 0.4349], ["Ga", 0.3333, 0.5, 0.4349], ["Ga", 0.5, 0.8333, 0.4349], ["Ga", 0.5, 0.3333, 0.4349], ["Ga", 0.6667, 0.6667, 0.4349], ["Ga", 0.8333, 1.0, 0.4349], ["Ga", 0.6667, 0.1667, 0.4349], ["Ga", 0.8333, 0.5, 0.4349], ["Ga", 0.0, 0.8333, 0.4349], ["Ga", 1.0, 0.3333, 0.4349], ["N", 0.0, 0.5, 0.4212], ["N", 0.1667, 0.8333, 0.4212], ["N", 0.0, 0.0, 0.4212], ["N", 0.1667, 0.3333, 0.4212], ["N", 0.3333, 0.6667, 0.4212], ["N", 0.3333, 0.1667, 0.4212], ["N", 0.5, 0.5, 0.4212], ["N", 0.6667, 0.8333, 0.4212], ["N", 0.5, 0.0, 0.4212], ["N", 0.6667, 0.3333, 0.4212], ["N", 0.8333, 0.6667, 0.4212], ["N", 0.8333, 0.1667, 0.4212], ["Ga", 0.0, 0.5, 0.3792], ["Ga", 0.1667, 0.8333, 0.3792], ["Ga", 0.0, 0.0, 0.3792], ["Ga", 0.1667, 0.3333, 0.3792], ["Ga", 0.3333, 0.6667, 0.3792], ["Ga", 0.3333, 0.1667, 0.3792], ["Ga", 0.5, 0.5, 0.3792], ["Ga", 0.6667, 0.8333, 0.3792], ["Ga", 0.5, 0.0, 0.3792], ["Ga", 0.6667, 0.3333, 0.3792], ["Ga", 0.8333, 0.6667, 0.3792], ["Ga", 0.8333, 0.1667, 0.3792], ["N", 0.1667, 0.6667, 0.3654], ["N", 0.3333, 1.0, 0.3654], ["N", 0.1667, 0.1667, 0.3654], ["N", 0.3333, 0.5, 0.3654], ["N", 0.5, 0.8333, 0.3654], ["N", 0.5, 0.3333, 0.3654], ["N", 0.6667, 0.6667, 0.3654], ["N", 0.8333, 1.0, 0.3654], ["N", 0.6667, 0.1667, 0.3654], ["N", 0.8333, 0.5, 0.3654], ["N", 0.0, 0.8333, 0.3654], ["N", 1.0, 0.3333, 0.3654], ["H", 0.3333, 1.0, 0.3435], ["H", 0.1667, 0.1667, 0.3435], ["H", 0.3333, 0.5, 0.3435], ["H", 0.5, 0.8333, 0.3435], ["H", 0.6667, 0.6667, 0.3435], ["H", 0.6667, 0.1667, 0.3435], ["H", 0.8333, 0.5, 0.3435], ["H", 0.0, 0.8333, 0.3435], ["H", 1.0, 0.3333, 0.3435], ["Ga", 0.003, 0.4959, 0.9963], ["Ga", 0.1658, 0.8292, 0.001], ["Ga", 0.9985, 0.9962, 0.0011], ["Ga", 0.1684, 0.3282, 0.9987], ["Ga", 0.3352, 0.6656, 0.0084], ["Ga", 0.3306, 0.1546, 0.9996], ["Ga", 0.5012, 0.4939, 0.999], ["Ga", 0.6627, 0.8224, 0.9989], ["Ga", 0.5022, 0.9956, 0.0017], ["Ga", 0.6659, 0.3281, 0.9993], ["Ga", 0.8313, 0.6616, 0.9987], ["Ga", 0.8317, 0.1601, 0.9967], ["N", 0.1645, 0.6603, 0.0139], ["N", 0.3339, 0.9929, 0.015], ["N", 0.1684, 0.1634, 0.0137], ["N", 0.334, 0.4959, 0.0132], ["N", 0.503, 0.8292, 0.0156], ["N", 0.4974, 0.3258, 0.0132], ["N", 0.6651, 0.6592, 0.0139], ["N", 0.8282, 0.9939, 0.0127], ["N", 0.6703, 0.1639, 0.0133], ["N", 0.8364, 0.4963, 0.0121], ["N", 0.9981, 0.8287, 0.0139], ["N", 0.9998, 0.3276, 0.0118], ["Ga", 0.1638, 0.6655, 0.0563], ["Ga", 0.3334, 0.9997, 0.0561], ["Ga", 0.1673, 0.1663, 0.0555], ["Ga", 0.3335, 0.497, 0.0562], ["Ga", 0.5026, 0.8349, 0.0571], ["Ga", 0.4998, 0.332, 0.0551], ["Ga", 0.6669, 0.6659, 0.0553], ["Ga", 0.8322, 0.9998, 0.0549], ["Ga", 0.6684, 0.1673, 0.0552], ["Ga", 0.834, 0.4998, 0.0545], ["Ga", 0.9989, 0.8325, 0.0556], ["Ga", 0.9993, 0.3324, 0.0543], ["N", 0.0, 0.5, 0.0695], ["N", 0.1667, 0.8333, 0.0695], ["N", 0.0, 0.0, 0.0695], ["N", 0.1667, 0.3333, 0.0695], ["N", 0.3333, 0.6667, 0.0695], ["N", 0.3333, 0.1667, 0.0695], ["N", 0.5, 0.5, 0.0695], ["N", 0.6667, 0.8333, 0.0695], ["N", 0.5, 0.0, 0.0695], ["N", 0.6667, 0.3333, 0.0695], ["N", 0.8333, 0.6667, 0.0695], ["N", 0.8333, 0.1667, 0.0695], ["Ga", 0.0, 0.5, 0.1115], ["Ga", 0.1667, 0.8333, 0.1115], ["Ga", 0.0, 0.0, 0.1115], ["Ga", 0.1667, 0.3333, 0.1115], ["Ga", 0.3333, 0.6667, 0.1115], ["Ga", 0.3333, 0.1667, 0.1115], ["Ga", 0.5, 0.5, 0.1115], ["Ga", 0.6667, 0.8333, 0.1115], ["Ga", 0.5, 0.0, 0.1115], ["Ga", 0.6667, 0.3333, 0.1115], ["Ga", 0.8333, 0.6667, 0.1115], ["Ga", 0.8333, 0.1667, 0.1115], ["N", 0.1667, 0.6667, 0.1252], ["N", 0.3333, 1.0, 0.1252], ["N", 0.1667, 0.1667, 0.1252], ["N", 0.3333, 0.5, 0.1252], ["N", 0.5, 0.8333, 0.1252], ["N", 0.5, 0.3333, 0.1252], ["N", 0.6667, 0.6667, 0.1252], ["N", 0.8333, 1.0, 0.1252], ["N", 0.6667, 0.1667, 0.1252], ["N", 0.8333, 0.5, 0.1252], ["N", 0.0, 0.8333, 0.1252], ["N", 1.0, 0.3333, 0.1252], ["Ga", 0.1667, 0.6667, 0.1672], ["Ga", 0.3333, 1.0, 0.1672], ["Ga", 0.1667, 0.1667, 0.1672], ["Ga", 0.3333, 0.5, 0.1672], ["Ga", 0.5, 0.8333, 0.1672], ["Ga", 0.5, 0.3333, 0.1672], ["Ga", 0.6667, 0.6667, 0.1672], ["Ga", 0.8333, 1.0, 0.1672], ["Ga", 0.6667, 0.1667, 0.1672], ["Ga", 0.8333, 0.5, 0.1672], ["Ga", 0.0, 0.8333, 0.1672], ["Ga", 1.0, 0.3333, 0.1672], ["N", 0.0, 0.5, 0.1809], ["N", 0.1667, 0.8333, 0.1809], ["N", 0.0, 0.0, 0.1809], ["N", 0.1667, 0.3333, 0.1809], ["N", 0.3333, 0.6667, 0.1809], ["N", 0.3333, 0.1667, 0.1809], ["N", 0.5, 0.5, 0.1809], ["N", 0.6667, 0.8333, 0.1809], ["N", 0.5, 0.0, 0.1809], ["N", 0.6667, 0.3333, 0.1809], ["N", 0.8333, 0.6667, 0.1809], ["N", 0.8333, 0.1667, 0.1809], ["Ga", 0.0, 0.5, 0.2229], ["Ga", 0.1667, 0.8333, 0.2229], ["Ga", 0.0, 0.0, 0.2229], ["Ga", 0.1667, 0.3333, 0.2229], ["Ga", 0.3333, 0.6667, 0.2229], ["Ga", 0.3333, 0.1667, 0.2229], ["Ga", 0.5, 0.5, 0.2229], ["Ga", 0.6667, 0.8333, 0.2229], ["Ga", 0.5, 0.0, 0.2229], ["Ga", 0.6667, 0.3333, 0.2229], ["Ga", 0.8333, 0.6667, 0.2229], ["Ga", 0.8333, 0.1667, 0.2229], ["N", 0.1667, 0.6667, 0.2367], ["N", 0.3333, 1.0, 0.2367], ["N", 0.1667, 0.1667, 0.2367], ["N", 0.3333, 0.5, 0.2367], ["N", 0.5, 0.8333, 0.2367], ["N", 0.5, 0.3333, 0.2367], ["N", 0.6667, 0.6667, 0.2367], ["N", 0.8333, 1.0, 0.2367], ["N", 0.6667, 0.1667, 0.2367], ["N", 0.8333, 0.5, 0.2367], ["N", 0.0, 0.8333, 0.2367], ["N", 1.0, 0.3333, 0.2367], ["H", 0.3333, 1.0, 0.2586], ["H", 0.1667, 0.1667, 0.2586], ["H", 0.3333, 0.5, 0.2586], ["H", 0.5, 0.8333, 0.2586], ["H", 0.6667, 0.6667, 0.2586], ["H", 0.6667, 0.1667, 0.2586], ["H", 0.8333, 0.5, 0.2586], ["H", 0.0, 0.8333, 0.2586], ["H", 1.0, 0.3333, 0.2586], ["O", 0.8864, 0.7012, 0.7911], ["O", 0.5092, 0.0173, 0.6424], ["Sc", 0.3132, 0.8112, 0.8802], ["Sc", 0.7189, 0.1187, 0.7819], ["O", 0.6484, 0.1385, 0.8334], ["Sc", 0.5374, 0.1225, 0.8707], ["O", 0.1637, 0.8222, 0.9621], ["O", 0.3681, 0.0377, 0.6903], ["La", 0.4715, 0.2934, 0.9318], ["O", 0.5447, 0.9268, 0.8018], ["O", 0.4765, 0.6121, 0.9065], ["O", 0.6598, 0.3156, 0.96], ["Sc", 0.641, 0.4328, 0.8707], ["O", 0.246, 0.6044, 0.8735], ["La", 0.8612, 0.5385, 0.6655], ["O", 0.5006, 0.4392, 0.7935], ["La", 0.8323, 0.3557, 0.9291], ["O", 0.1091, 0.204, 0.7676], ["Sc", 0.6477, 0.6389, 0.9349], ["O", 0.2265, 0.9011, 0.7856], ["Sc", 0.5388, 0.3014, 0.7697], ["O", 0.3692, 0.2598, 0.7497], ["O", 0.0387, 0.3194, 0.9088], ["O", 0.6679, 0.346, 0.6427], ["O", 0.8007, 0.672, 0.6388], ["O", 0.0241, 0.498, 0.9567], ["O", 0.6756, 0.4912, 0.9109], ["Sc", 0.7852, 0.2925, 0.725], ["O", 0.8203, 0.1501, 0.7445], ["O", 0.4953, 0.4791, 0.9596], ["O", 0.7328, 0.3105, 0.8785], ["O", 0.3434, 0.1741, 0.6432], ["Sc", 0.912, 0.516, 0.7818], ["O", 0.4776, 0.8212, 0.7447], ["Sc", 0.2552, 0.6417, 0.7308], ["Sc", 0.3708, 0.3148, 0.831], ["Sc", 0.0279, 0.2095, 0.8741], ["O", 0.4526, 0.5093, 0.642], ["O", 0.6423, 0.7277, 0.7882], ["O", 0.0873, 0.199, 0.6967], ["La", 0.081, 0.3728, 0.6712], ["O", 0.1807, 0.3287, 0.9589], ["Sc", 0.8223, 0.3333, 0.8376], ["O", 0.6385, 0.161, 0.6975], ["O", 0.8327, 0.888, 0.7448], ["O", 0.0487, 0.9882, 0.8007], ["Sc", 0.1817, 0.5262, 0.8311], ["Sc", 0.21, 0.0777, 0.7687], ["O", 0.6251, 0.7851, 0.9606], ["Sc", 0.8613, 0.8829, 0.8721], ["Sc", 0.6906, 0.0275, 0.6661], ["Sc", 0.6521, 0.8369, 0.72], ["O", 0.2828, 0.5588, 0.6954], ["O", 0.5374, 0.1123, 0.7643], ["La", 0.0036, 0.8448, 0.9329], ["La", 0.249, 0.5363, 0.926], ["O", 0.0614, 0.6079, 0.8181], ["O", 0.3526, 0.7817, 0.9211], ["Sc", 0.0655, 0.8047, 0.8149], ["Sc", 0.3249, 0.8423, 0.6669], ["O", 0.0214, 0.8587, 0.8554], ["Sc", 0.4674, 0.7317, 0.7849], ["Sc", 0.6581, 0.5924, 0.815], ["O", 0.3331, 0.9653, 0.8489], ["Sc", 0.3058, 0.386, 0.7701], ["Sc", 0.3412, 0.9479, 0.9407], ["Sc", 0.8434, 0.8725, 0.7853], ["O", 0.0086, 0.3249, 0.8419], ["O", 0.6335, 0.6952, 0.6936], ["O", 0.3138, 0.5615, 0.7637], ["Sc", 0.1952, 0.0266, 0.8705], ["O", 0.3306, 0.1182, 0.9607], ["O", 0.6932, 0.7782, 0.846], ["O", 0.244, 0.8008, 0.7125], ["O", 0.5015, 0.9651, 0.9637], ["Sc", 0.8109, 0.8204, 0.6657], ["O", 0.5146, 0.8752, 0.6907], ["La", 0.158, 0.0358, 0.6763], ["O", 0.3848, 0.1758, 0.8041], ["O", 0.2173, 0.9143, 0.9028], ["O", 0.3874, 0.6575, 0.8253], ["O", 0.3414, 0.7007, 0.642], ["O", 0.1808, 0.8522, 0.6437], ["O", 0.1119, 0.0014, 0.7322], ["O", 0.5223, 0.8799, 0.8714], ["O", 0.9332, 0.4136, 0.6986], ["O", 0.8052, 0.9819, 0.6944], ["O", 0.5181, 0.5019, 0.8499], ["O", 0.6589, 0.8466, 0.6428], ["Sc", 0.5107, 0.1795, 0.6629], ["O", 0.0147, 0.5051, 0.6404], ["Sc", 0.0485, 0.177, 0.8095], ["Sc", 0.4635, 0.6499, 0.6679], ["O", 0.8481, 0.179, 0.6433], ["O", 0.5155, 0.0849, 0.9122], ["O", 0.0576, 0.5886, 0.7525], ["O", 0.821, 0.6709, 0.9596], ["O", 0.8403, 0.1581, 0.9554], ["Sc", 0.4837, 0.6623, 0.864], ["La", 0.6123, 0.9223, 0.9257], ["La", 0.0181, 0.7647, 0.7327], ["O", 0.7844, 0.8083, 0.9095], ["O", 0.9808, 0.9809, 0.643], ["O", 0.0575, 0.0657, 0.9007], ["O", 0.8304, 0.0405, 0.8045], ["O", 0.9447, 0.7735, 0.689], ["O", 0.1671, 0.1782, 0.8487], ["Sc", 0.4113, 0.0072, 0.8051], ["O", 0.237, 0.3713, 0.8115], ["O", 0.4475, 0.2457, 0.8709], ["Sc", 0.4613, 0.9802, 0.7211], ["O", 0.7448, 0.4739, 0.8319], ["Sc", 0.6713, 0.9588, 0.8374], ["Sc", 0.9676, 0.0913, 0.7287], ["Sc", 0.0227, 0.1714, 0.9392], ["O", 0.7386, 0.4143, 0.7519], ["O", 0.8414, 0.3182, 0.7949], ["O", 0.8347, 0.0496, 0.8677], ["O", 0.0012, 0.0084, 0.9619]]}, "definitions": "The barrier for holes is the channel's valence edge less the insulator's, and that for electrons is the insulator's conduction edge less the channel's. By our own rule, the glass's valence edge passes over one filled level for every 20 anions, which in oxides usually puts it 0.2 to 0.7 eV under the highest, and with nitrogen can put it further. Its conduction edge passes over up to as many empty levels that are spread over fewer than ten atoms.", "run_times": ["r²SCAN and HSE06 on the channel's crystal (4 atoms): 11 s on 16 vCPUs (Intel Xeon).", "melt, quench and vibrations of the glass with PET-MAD, 6 runs (100 atoms): 1,776 to 2,108 s each on 4 vCPUs (AMD EPYC).", "r²SCAN relaxation of the glass in the DFT code, 6 runs (100 atoms): 140 to 471 s each on 16 vCPUs (AMD EPYC, Intel Xeon).", "levels of the glass in the DFT code, once with HSE06 and twice with dielectric-dependent PBE0, 6 runs (100 atoms): 252 to 599 s each on 16 vCPUs (AMD EPYC, Intel Xeon).", "melt and quench of the insulator on the channel with PET-MAD, 10 runs (287 atoms): 689 to 2,045 s each on 16 vCPUs (AMD EPYC, Intel Xeon).", "r²SCAN relaxation of the stack in the DFT code, 10 runs (377 atoms): 352 to 1,118 s each on 16 vCPUs (AMD EPYC, Intel Xeon)."]}